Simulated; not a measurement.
{"formula": "ZnWN2", "space_group": "P6_3/mmc", "property": "band gap", "method": {"name": "HSE06, without phonons or spin–orbit coupling, but for the values that name the coupling", "program": "dft"}, "notes": ["HSE06's band edges were sought on its k-mesh, at points where the ground state's bands lie at or near their edges, and where its own levels pointed to a narrower gap. So a place that symmetry doesn't fix is usually taken from those bands, and is only rough.", "The change that spin–orbit coupling makes to the gap is from HSE06 made self-consistent with it.", "Coordinates of k are in the reciprocal axes of the conventional cell."], "structure": {"cell": {"a": 2.904, "c": 10.768}, "sites": [["Zn", "2a", 0, 0, 0], ["W", "2c", "1/3", "2/3", 0.25], ["N", "4f", "1/3", "2/3", 0.6294]], "relaxed_in": "r²SCAN", "starting_structure": "a calculated one from the Open Quantum Materials Database"}, "values": {"band_gap_eV": 0.96, "gap_type": "indirect", "valence_top_at": "Γ", "conduction_bottom_at": "near k = (0.15, 0.15, 0)", "least_direct_gap_eV": 2.38, "least_direct_gap_at": "near k = (0.09, 0.08, 0)", "band_gap_with_spin_orbit_eV": 0.95, "least_direct_gap_with_spin_orbit_eV": 2.35}, "ground_state": {"method": "r²SCAN", "program": "dft", "energy_above_hull_meV_per_atom": 35, "band_gap_eV": 0.5, "band_gap_with_spin_orbit_eV": 0.49, "magnetic_order": "none"}, "notes_on_the_results": {"notes": ["The remaining notes are on the crystal's structure and ground state.", "Another structure of this formula, one built by analogy with a form of ZnMoN₂, in space group P6_3mc, lies 24 meV per atom below the crystal."], "on_the_method": {"known_error": "In our tests on 27 semiconductors to which it gave under 1 eV, HSE06 missed the measured gap by 0.2 eV on average."}}, "run_times": {"this_property": ["HSE06 single point with band energies, 2 runs (8 atoms, bands at 2 k-points): 7 s (72 k-points) and 11 s (243 k-points) on 16 vCPUs (AMD EPYC).", "HSE06 single point (8 atoms, 243 k-points): 13 s on 16 vCPUs (AMD EPYC).", "HSE06+SOC single point with band energies (8 atoms, 72 k-points, bands at 2 k-points): 38 s on 16 vCPUs (AMD EPYC).", "Together these used 18 vCPU-minutes."]}}